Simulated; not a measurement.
{"formula": "Cu2BeSnTe4", "space_group": "I-4", "property": "piezoelectric response", "method": {"name": "r²SCAN+rVV10, from the Berry phases and stresses of strained cells, the Born charges and the vibrations at Γ, at 0 K, with the response to a field in r²SCAN", "program": "dft", "known_error": "In our tests of r²SCAN on three crystals like wurtzite, d₃₃ was 2 to 20% from the measured one, and a soft crystal's coefficients, or those whose electrons' and atoms' parts largely cancel, can be much further off."}, "notes": ["The coefficients are the independent ones of one domain, in Voigt's notation, with x along a and y in the plane of a and b. e is for a held strain, and d for a free crystal.", "The remaining notes are on the crystal's structure and ground state.", "The ground state's two gaps alone don't show whether spin–orbit coupling has inverted the bands.", "r²SCAN+rVV10 puts Cu's and Ag's filled d levels too high, so such a compound's gap is typically 0.6 to 1.1 eV too narrow, and can close.", "With spin–orbit coupling a gap in r²SCAN+rVV10 is usually too narrow, unless the bands are inverted, so it needn't be nearer the real one than the gap without."], "caution": "Some of these results are doubtful; see the notes after them.", "values": {"largest_longitudinal_e_C_per_m2": 0.06, "largest_longitudinal_d_pC_per_N": 0.8, "largest_shear_d_pC_per_N": 2.6, "size_of_hydrostatic_d_pC_per_N": 0.0, "largest_longitudinal_g_mV_m_per_N": 6.5, "largest_thickness_coupling_k2_percent": 0.0, "largest_shear_thickness_coupling_k2_percent": 0.1, "largest_clamped_film_e31f_C_per_m2": 0.1, "largest_harvesting_figure_GPa": 0.1, "e_C_per_m2": {"e14": 0.02, "e15": -0.06, "e31": -0.02, "e36": -0.09}, "d_pC_per_N": {"d14": 0.5, "d15": -1.6, "d31": -0.5, "d36": -2.4}, "elastic_constants_GPa": {"C11": 81.1, "C12": 45.0, "C13": 44.7, "C33": 80.1, "C44": 36.4, "C66": 36.5, "C16": 0.4}}, "structure": {"cell": {"a": 5.992, "c": 11.874}, "sites": [["Cu", "2a", 0, 0, 0], ["Cu", "2c", 0, 0.5, 0.25], ["Be", "2b", 0, 0, 0.5], ["Sn", "2d", 0, 0.5, 0.75], ["Te", "8g", 0.2251, 0.259, 0.3866]], "relaxed_in": "r²SCAN+rVV10", "starting_structure": "a calculated one, made by putting other elements into a structure from the Materials Project or the Crystallography Open Database and relaxing it with the learned potential PET-OMat"}, "ground_state": {"method": "r²SCAN+rVV10", "program": "dft", "energy_above_hull_meV_per_atom": 15, "magnetic_order": "none"}, "notes_on_the_results": {"notes": ["The longitudinal e is largest in size along (x, y, z) = (−0.16, 0.80, 0.58), at +0.06 C/m². Of that, −0.13 comes from the electrons with the atoms held, and +0.19 from the atoms' shifts.", "A plate's most nearly longitudinal thickness vibration has a coupling k² of under 0.1%, however the plate is cut. A shear thickness vibration's k² is up to 0.1%, with the normal along (x, y, z) = (0.42, 0.70, 0.58). Its motion is along (x, y, z) = (0.88, −0.24, −0.42), with an e of 0.06 C/m² in size and a stiffness at zero field of 28.7 GPa. The static permittivity along that normal is 14.7.", "In a film that its substrate holds in the plane, the transverse coefficient e₃₁,f, which is the charge on its faces for a stretch in the plane, is up to 0.10 C/m² in size, with the film's normal along (x, y, z) = (−0.20, 0.76, 0.62). With that normal, e₃₁,f is −0.10 C/m² for a stretch along (x, y, z) = (0.64, 0.58, −0.50), against 0.00 for one across that. Of the −0.10, +0.05 comes from the electrons with the atoms held, and −0.15 from the atoms' shifts, to which the vibration at 175 cm⁻¹ (62% Cu and 31% Te, by kinetic energy) gives −0.14. The harvesting figure e₃₁,f²/ε is up to 0.1 GPa, with the normal along (x, y, z) = (−0.20, 0.76, 0.62), where the film's relative permittivity is 14.7.", "In size, the largest longitudinal d is 0.8 pC/N, along (x, y, z) = (−0.14, 0.80, 0.58). The largest voltage coefficient g of a plate with electrodes on its faces, which is d over the free crystal's permittivity, both along its normal, is 6.5 mV m/N, along (x, y, z) = (−0.14, 0.81, 0.57). The largest shear coefficient of any cut is 2.6 pC/N in size, with the field along c, and the shear in the plane normal to the field. The crystal isn't polar, so an equal pressure on all sides gives no polarisation.", "No total e here reaches 0.1 C/m², and two programs' values can differ by 0.02 C/m², so e and the figures that follow from it are rough.", "Spin–orbit coupling more than halves the gap in r²SCAN+rVV10, so these values, which leave it out, may be far off."]}, "run_times": {"this_property": ["r²SCAN+rVV10 finite-difference Γ-point phonons with their ground state (8 atoms, 200 k-points): 2.2 min on 16 vCPUs (Intel Xeon).", "r²SCAN DFPT permittivity and Born charges with their ground state (8 atoms, 200 k-points, further k-points of its own for the field's response): 9.4 min on 4 vCPUs (Intel Xeon Platinum 8488C).", "r²SCAN+rVV10 single point with Berry-phase polarisation, 5 runs (8 atoms, 8×8×8 k-mesh): 53 to 98 s each on 16 vCPUs (AMD EPYC), summing to 6.3 min.", "Together these used 2.9 vCPU-hours."]}}